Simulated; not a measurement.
{"formula": "NH4Sb(PO4)F·H2O", "space_group": "P-1", "property": "Mössbauer parameters", "of": {"nucleus": "121Sb"}, "method": {"name": "r²SCAN+rVV10", "program": "dft", "known_error": "In our tests its isomer shifts missed 16 measured ones by 0.5 mm/s on average, and its quadrupole couplings missed 83 measured ones of various elements, three of them Sb's, by 10% in the median."}, "notes": ["The parameters are for atoms at rest. Velocities are for the γ ray of 37.13 keV. The coupling is eQVzz, for the ground level's tabulated quadrupole moment Q of −543 mb (Stone, IAEA, INDC(NDS)-0833, 2021).", "The isomer shift is against InSb, from the density at the nucleus by a straight line that is fitted to the measured shifts of 16 sites. In our tests that line put InSb itself at +0.47 mm/s, and not at zero. How well it ranks similar crystals hasn't been tested.", "Spin–orbit coupling is left out, which can move the gradients at and beside Sb. In our tests it moved some heavy elements' by next to nothing, and Bi's in Bi₂Se₃ by over half.", "The remaining notes are on the crystal's structure and ground state.", "The gap in r²SCAN+rVV10 is typically 20 to 30% too narrow, by our tests."], "caution": "The crystal's structure or ground state is in some doubt; see the notes after the results.", "values": {"sites": {"Sb": {"isomer_shift_mm_per_s": -5.04, "quadrupole_coupling_mm_per_s": 12.71, "Vzz_1e21_V_per_m2": -29.0, "asymmetry": 0.0, "Vzz_axis": "towards a neighbouring F"}}}, "structure": {"cell": {"a": 6.506, "b": 6.502, "c": 8.503, "alpha": 117.1, "beta": 107.19, "gamma": 90.2}, "sites": [["N", "2i", 0.2532, 0.314, 0.4987], ["H", "2i", 0.1311, 0.1738, 0.4081], ["H", "2i", 0.2445, 0.3794, 0.6324], ["H", "2i", 0.2383, 0.4431, 0.4589], ["H", "2i", 0.2264, 0.7263, 0.3305], ["H", "2i", 0.2587, 0.8441, 0.5428], ["H", "2i", 0.4057, 0.266, 0.5022], ["Sb", "2i", 0.2339, 0.2133, 0.9464], ["P", "2i", 0.2514, 0.7512, 0.0007], ["O", "2i", 0.1376, 0.8535, 0.8721], ["O", "2i", 0.1195, 0.7634, 0.1279], ["O", "2i", 0.2663, 0.4942, 0.8739], ["O", "2i", 0.2976, 0.715, 0.4448], ["O", "2i", 0.4812, 0.8918, 0.1285], ["F", "2i", 0.1201, 0.0536, 0.6715]], "relaxed_in": "r²SCAN+rVV10", "starting_structure": "a calculated one from the Open Quantum Materials Database"}, "ground_state": {"method": "r²SCAN+rVV10", "program": "dft", "energy_above_hull_meV_per_atom": 0, "magnetic_order": "none"}, "notes_on_the_results": {"notes": ["By Löwdin's projections, Sb's valence shell holds 1.74 s and 1.73 p electrons, of which the p orbital along the axis of Vzz holds 0.73 electrons, and the two across it 0.50 each on average. These counts move charge from anions to cations, so they compare only between sites with like neighbours, and to about 0.03 electron. In our tests such counts followed large changes of a gradient, but not always those of about 10%. In a few test crystals an s electron was worth about −19 mm/s of shift, and a p electron +1.", "The remaining notes are on the crystal's structure and ground state.", "The crystal's relaxation moved far from the starting structure."]}, "run_times": {"this_property": ["r²SCAN+rVV10 single point with electric field gradients (30 atoms, 140 k-points): 34 s on 16 vCPUs (Intel Xeon).", "r²SCAN+rVV10 single point (30 atoms, 140 k-points): 14 s on 16 vCPUs (AMD EPYC).", "Together these used 13 vCPU-minutes."]}}